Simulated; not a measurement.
{"formula": "GaVO2", "space_group": "C2/m", "property": "magnetocrystalline anisotropy and orbital moments", "method": {"name": "r²SCAN with spin–orbit coupling, by second variation with a local stand-in for r²SCAN's exchange–correlation kernel in the spins' response", "program": "dft", "known_error": "On 20 ferromagnetic metals in our tests, given their measured structures and orders, it had the measured easy direction for 15 and the anisotropy constant within a factor of two for 10, but another order can reverse its sign."}, "notes": ["The finest k-mesh has 4,800 points, with 62 empty bands and a smearing of 0.1 eV.", "The remaining notes are on the crystal's structure and ground state.", "r²SCAN+U can choose the wrong magnetic order, or give one to a crystal that really has none.", "With a U, an order of the d orbitals can distort a crystal far more than it really does."], "caution": "The crystal's structure or ground state is in some doubt; see the notes after the results.", "values": {"anisotropy_constant_MJ_per_m3": null}, "structure": {"cell": {"a": 5.069, "b": 2.898, "c": 6.461, "beta": 104.19}, "sites": [["Ga", "2a", 0, 0, 0], ["V", "2d", 0, 0.5, 0.5], ["O", "4i", 0.1063, 0, 0.326]], "relaxed_in": "r²SCAN+U (U = 1 eV on V)", "starting_structure": "a calculated one from the Alexandria database"}, "ground_state": {"method": "r²SCAN+U", "program": "dft", "energy_above_hull_meV_per_atom": 179, "magnetic_order": "antiferromagnetic"}, "notes_on_the_results": {"notes": ["None of the figures below is given as a value, since it is an oxide or a halide that comes out as a metal, which is often false and then spoils the anisotropy.", "Spin–orbit coupling is added to the collinear state by second variation. In r²SCAN the spin moments within atomic spheres are V ±1.40 μB. This calculation leaves out the U, so its moments and gap differ from the ground state's.", "The easiest direction comes out as b. Spins along [0.44 0 1] cost 0.091 meV per magnetic atom more, and along [1 0 −0.09], the hardest, 0.175. The barrier between the first two is K = 0.319 MJ/m³, to within about 0.002 from the k-points and their smearing.", "Orbital moments within atomic spheres, in second variation, with the spins along b and then along [0.44 0 1], and positive where parallel to the atom's spin: V −0.040 and −0.028 μB.", "In the calculated order, spins are parallel out to 2.90 Å, and opposed in all of the V–V pairs at 2.92 Å. The real crystal's pattern can be another.", "The remaining notes are on the crystal's structure and ground state.", "The crystal's relaxation began in space group R-3m with 4 atoms in the primitive cell, and didn't keep that symmetry.", "The crystal comes out as a metal with its U, which suits insulators: a U favours moments, and an order of charges or orbitals that would open a gap can be missed."]}, "run_times": {"this_property": ["r²SCAN single point with force-theorem magnetic anisotropy, 2 runs (8 atoms, 600 k-points, spin-polarised): 32 s and 1.9 min (4,800-point k-mesh for the non-self-consistent bands) on 16 vCPUs (AMD EPYC).", "pymatgen, Ewald sums of magnetic dipoles: 1 s on 4 vCPUs (Intel Xeon).", "Together these used 38 vCPU-minutes."]}}